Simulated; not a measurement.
{"formula": "Ge", "crystal": "Ge", "space_group": "Fd-3m", "property": "how much a point defect lowers the lattice thermal conductivity", "of": {"defect": "Cr on Ge's site", "site": "8a (0.125, 0.125, 0.125)", "charge": 0, "unpaired_electrons": 2, "guest's_distance_from_that_site_in_r²SCAN_Å": 0.0, "masses_amu": {"Cr": 52.0, "Ge": 72.6}, "1e20_per_cm3_as_percent_of_the_atoms": 0.23}, "series": ["Defects on Ge's site in Ge, at a charge of 0, as scatterers of heat", "Cr on Ge's site in Ge, at each charge, as a scatterer of heat", "Cr on Ge's site in different crystals, at a charge of 0, as a scatterer of heat"], "method": {"programs": "VASP 6.6.1 for the forces, phono3py 4.13 for three-phonon scattering and the Boltzmann equation, FourPhonon 1.3 for four-phonon scattering, and our own scripts for the sum over the three lowest branches, isotope scattering (by Tamura's formula), relaxations, force constants and T-matrix", "steps": ["The defect's spin and starting structure were taken from a separate search of ours in VASP, among several structures.", "It was relaxed in r²SCAN in supercells of 64 and 216 sites, and from r²SCAN's structure in HSE06 and in PBEsol in 64, each at that method's own lattice constants, with its spin held. Since one k-point can distort a defect in the small supercell, r²SCAN relaxed it there with 4 symmetric ones, and the force that one alone then leaves was taken out of the other two methods' relaxations. Its distances and stretching constants are given for the large supercell in r²SCAN, and for the small one in the other two. ", "In each of those, force constants were calculated for the guest and its first neighbours, and for any far-moved or spin-bearing atoms and their neighbours, by moves of ±0.02 Å, with symmetry used for equivalent atoms. In r²SCAN's small supercell that was done for the nearest 17 atoms, out to about the second neighbours, and every method takes the outer ones' part from there. HSE06 and PBEsol take the change from the small supercell to the large one from r²SCAN. Further out, to about 11 Å, the change in the force constants comes from the defect's strain and the pure crystal's third-order constants.", "Each phonon's rate of scattering is the T-matrix's, which holds to all orders for one defect in an endless crystal (after Mingo and others, 2010). It's averaged over the defect's orientations, multiplied by the concentration, and added to the phonon's other rates. A rate that is given for a frequency is a weighted mean over the phonons within about 12% of it, each scaled to it as the fourth power (or within about 20% and as the square, for the pure crystal's). So near a sharp resonance it can be far from the rate at that very frequency. Mass and bonds interfere, so their separate parts don't add up to the whole. A resonance here is a frequency at which one scattering channel's phase shift rises through an odd multiple of π/2, where that channel scatters as strongly as it can. It may be sharp or very broad, and is counted only if the shift goes on by at least 0.1π before it falls back. The shifts are found with the crystal's spectrum smoothed over about 0.2% of its highest frequency, so a resonance that needs a sharper feature of that spectrum, such as a flat band's edge, isn't counted. In 200 tests on coarser grids of frequencies and wavevectors, 96% gave the same result within 3%. In the others the lowest resonance moved by up to 60%, or was found on only one grid.", "The pure crystal was relaxed in each method, at 0 K and with no thermal expansion. HSE06's was relaxed in r²SCAN with the hybrid's change in the forces and stress added, as found in a supercell of 64 atoms.", "Its harmonic force constants come from moving each atom by ±0.02 Å, in r²SCAN in a supercell of 216 atoms. HSE06's and PBEsol's are those, plus the method's own difference from r²SCAN in 64 atoms. Each supercell has one k-point, away from Γ, and a cutoff of 420 eV. The host's Ge has its d shell in the PAW core.", "Its third- and fourth-order constants were fitted to the forces in small, randomly shaken supercells, in r²SCAN and in PBEsol. HSE06 has no fit of its own. It takes r²SCAN's, with the third order multiplied by 1.01, the ratio of the two methods' cubic forces in one shaken supercell.", "The conductivity is the lattice's alone, with three-phonon, four-phonon and natural isotope scattering, and is a mean over directions unless one is named. Relaxation times were summed over a mesh of 29,791 wavevectors, except in the three lowest branches, which our own script summed over 6,000 distinct ones that crowd towards Γ. There the three- and four-phonon rates are interpolated, with the three-phonon ones near Γ calculated on meshes two and four times as fine. For longer waves than were calculated, both are taken to fall as the square of the frequency. What the full solution of the Boltzmann equation adds to the relaxation times' result was taken from a mesh of 9,261 wavevectors, and the tunnelling between branches was added."], "known_error": "This method missed our pass mark against measurements at 300 K. For 11 impurities that give few free carriers, r²SCAN's added thermal resistivity is typically off by a factor of 1.6, either way, where the mark was 1.5. The worst three are off by 2.5 to 3, and the conductivity itself typically by 22%. Of 21 pairs of their samples that differ clearly, 15 are in the right order. A twelfth impurity gave no result. The change in the force constants is cut off beyond the nearest atoms, in every method alike. Against r²SCAN's own forces for a frozen sound wave, on ten dopants, that put the bonds' part of the scattering off by about 10% in the middle of the acoustic band, and by a typical factor of 1.5 (2.7 at worst) at the lowest frequencies tested, either way. Against published calculations of 12 defects, r²SCAN's added resistivity is within 40% for nine. For three shallow dopants it's about two to four times smaller than theirs, which we haven't explained."}, "results": {"r²SCAN": {"mean_conductivity_at_300_K_W_per_m_K": {"pure": 57.9, "1e17 per cm³": 57.8, "1e18 per cm³": 57.3, "1e19 per cm³": 52.7, "1e20 per cm³": 36.0, "1e21 per cm³": 14.9}, "defects_per_cm3_that_lower_it_by": {"a tenth": 1.1e+19, "half": 2.1e+20}, "with_1e20_defects_per_cm3": {"fall_at_300_K_percent": 38, "added_thermal_resistivity_at_300_K_m_K_per_kW": 10, "conductivity_at_300_K_with_part_of_the_scattering_W_per_m_K": {"the change of mass alone": 56.3, "the change of the bonds alone": 35.7}, "other_conductivities_W_per_m_K": {"at 200 K": {"pure": 90.7, "with_defects": 50.0}, "at 400 K": {"pure": 42.4, "with_defects": 28.5}, "at 600 K": {"pure": 27.0, "with_defects": 20.0}, "with boundaries that limit free paths to 20 nm, at 300 K": {"pure": 8.64, "with_defects": 6.88}, "with boundaries that limit free paths to 100 nm, at 300 K": {"pure": 19.9, "with_defects": 13.2}, "with boundaries that limit free paths to 1000 nm, at 300 K": {"pure": 37.5, "with_defects": 22.0}}, "below_which_half_of_the_heat_is_carried_by_relaxation_times_at_300_K": {"frequency_THz": {"pure": 1.7}, "free_path_nm": {"pure": 270}}, "mean_scattering_rates_of_phonons_at_300_K_per_ns": {"0.5 THz": {"by_the_defects": 0.067, "by_their_mass_alone": 0.00087, "by_their_bonds_alone": 0.066, "in_the_pure_crystal": 0.72}, "1 THz": {"by_the_defects": 1.3, "by_their_mass_alone": 0.015, "by_their_bonds_alone": 1.2, "in_the_pure_crystal": 3.2}, "1.5 THz": {"by_the_defects": 11, "by_their_mass_alone": 0.1, "by_their_bonds_alone": 11, "in_the_pure_crystal": 8.7}, "2 THz": {"by_the_defects": 78, "by_their_mass_alone": 0.73, "by_their_bonds_alone": 99, "in_the_pure_crystal": 21}, "3 THz": {"by_the_defects": 59, "by_their_mass_alone": 3.2, "by_their_bonds_alone": 61, "in_the_pure_crystal": 58}, "4 THz": {"by_the_defects": 11, "by_their_mass_alone": 2.0, "by_their_bonds_alone": 12, "in_the_pure_crystal": 55}}}, "lowest_resonance": "none up to 5 THz, below which over 90% of the pure crystal's heat is carried", "the_guest's_neighbours": [{"to": "4 Ge", "distance_Å": 2.45, "stretching_constant_eV_per_Å2": 6.8}], "Ge's_neighbours_in_the_pure_crystal": [{"to": "4 Ge", "distance_Å": 2.46, "stretching_constant_eV_per_Å2": 6.8}], "principal_stiffnesses_against_moving_that_atom_alone_eV_per_Å2": {"Cr": [10.3, 10.3, 10.3], "Ge in the pure crystal": [11.7, 11.7, 11.7]}}, "HSE06": {"mean_conductivity_at_300_K_W_per_m_K": {"pure": 63.6, "1e17 per cm³": 63.5, "1e18 per cm³": 62.6, "1e19 per cm³": 56.1, "1e20 per cm³": 36.7, "1e21 per cm³": 14.2}, "defects_per_cm3_that_lower_it_by": {"a tenth": 8e+18, "half": 1.6e+20}, "with_1e20_defects_per_cm3": {"fall_at_300_K_percent": 42, "added_thermal_resistivity_at_300_K_m_K_per_kW": 12, "conductivity_at_300_K_with_part_of_the_scattering_W_per_m_K": {"the change of mass alone": 61.8, "the change of the bonds alone": 36.0}, "other_conductivities_W_per_m_K": {"at 200 K": {"pure": 99.6, "with_defects": 50.2}, "at 400 K": {"pure": 46.5, "with_defects": 29.2}, "at 600 K": {"pure": 29.7, "with_defects": 20.8}, "with boundaries that limit free paths to 20 nm, at 300 K": {"pure": 8.86, "with_defects": 6.91}, "with boundaries that limit free paths to 100 nm, at 300 K": {"pure": 20.7, "with_defects": 13.1}, "with boundaries that limit free paths to 1000 nm, at 300 K": {"pure": 39.8, "with_defects": 21.6}}, "below_which_half_of_the_heat_is_carried_by_relaxation_times_at_300_K": {"frequency_THz": {"pure": 1.7}, "free_path_nm": {"pure": 320}}, "mean_scattering_rates_of_phonons_at_300_K_per_ns": {"0.5 THz": {"by_the_defects": 0.079, "by_their_mass_alone": 0.00084, "by_their_bonds_alone": 0.078, "in_the_pure_crystal": 0.64}, "1 THz": {"by_the_defects": 1.5, "by_their_mass_alone": 0.015, "by_their_bonds_alone": 1.5, "in_the_pure_crystal": 2.8}, "1.5 THz": {"by_the_defects": 15, "by_their_mass_alone": 0.093, "by_their_bonds_alone": 18, "in_the_pure_crystal": 8.0}, "2 THz": {"by_the_defects": 130, "by_their_mass_alone": 0.68, "by_their_bonds_alone": 120, "in_the_pure_crystal": 18}, "3 THz": {"by_the_defects": 63, "by_their_mass_alone": 3.3, "by_their_bonds_alone": 64, "in_the_pure_crystal": 58}, "4 THz": {"by_the_defects": 17, "by_their_mass_alone": 2.7, "by_their_bonds_alone": 18, "in_the_pure_crystal": 53}}}, "lowest_resonance": {"frequency_THz": 1.9}, "the_guest's_neighbours": [{"to": "4 Ge", "distance_Å": 2.48, "stretching_constant_eV_per_Å2": 6.2}], "Ge's_neighbours_in_the_pure_crystal": [{"to": "4 Ge", "distance_Å": 2.46, "stretching_constant_eV_per_Å2": 7.2}], "principal_stiffnesses_against_moving_that_atom_alone_eV_per_Å2": {"Cr": [9.3, 9.3, 9.3], "Ge in the pure crystal": [12.1, 12.1, 12.1]}}, "PBEsol": {"mean_conductivity_at_300_K_W_per_m_K": {"pure": 48.4, "1e17 per cm³": 48.4, "1e18 per cm³": 47.8, "1e19 per cm³": 43.5, "1e20 per cm³": 29.3, "1e21 per cm³": 12.5}, "defects_per_cm3_that_lower_it_by": {"a tenth": 9.7e+18, "half": 1.9e+20}, "with_1e20_defects_per_cm3": {"fall_at_300_K_percent": 40, "added_thermal_resistivity_at_300_K_m_K_per_kW": 13, "conductivity_at_300_K_with_part_of_the_scattering_W_per_m_K": {"the change of mass alone": 47.3, "the change of the bonds alone": 29.2}, "other_conductivities_W_per_m_K": {"at 200 K": {"pure": 77.1, "with_defects": 40.9}, "at 400 K": {"pure": 35.0, "with_defects": 23.0}, "at 600 K": {"pure": 21.8, "with_defects": 15.9}, "with boundaries that limit free paths to 20 nm, at 300 K": {"pure": 7.3, "with_defects": 5.72}, "with boundaries that limit free paths to 100 nm, at 300 K": {"pure": 16.0, "with_defects": 10.4}, "with boundaries that limit free paths to 1000 nm, at 300 K": {"pure": 30.3, "with_defects": 17.3}}, "below_which_half_of_the_heat_is_carried_by_relaxation_times_at_300_K": {"frequency_THz": {"pure": 1.4}, "free_path_nm": {"pure": 370}}, "mean_scattering_rates_of_phonons_at_300_K_per_ns": {"0.5 THz": {"by_the_defects": 0.12, "by_their_mass_alone": 0.0011, "by_their_bonds_alone": 0.12, "in_the_pure_crystal": 0.77}, "1 THz": {"by_the_defects": 2.6, "by_their_mass_alone": 0.02, "by_their_bonds_alone": 2.6, "in_the_pure_crystal": 3.5}, "1.5 THz": {"by_the_defects": 36, "by_their_mass_alone": 0.17, "by_their_bonds_alone": 38, "in_the_pure_crystal": 12}, "2 THz": {"by_the_defects": 93, "by_their_mass_alone": 1.3, "by_their_bonds_alone": 94, "in_the_pure_crystal": 34}, "3 THz": {"by_the_defects": 63, "by_their_mass_alone": 3.6, "by_their_bonds_alone": 64, "in_the_pure_crystal": 80}, "4 THz": {"by_the_defects": 5.4, "by_their_mass_alone": 0.77, "by_their_bonds_alone": 6.1, "in_the_pure_crystal": 99}}}, "lowest_resonance": {"frequency_THz": 2.0}, "the_guest's_neighbours": [{"to": "4 Ge", "distance_Å": 2.42, "stretching_constant_eV_per_Å2": 7.1}], "Ge's_neighbours_in_the_pure_crystal": [{"to": "4 Ge", "distance_Å": 2.47, "stretching_constant_eV_per_Å2": 6.6}], "principal_stiffnesses_against_moving_that_atom_alone_eV_per_Å2": {"Cr": [10.5, 10.5, 10.5], "Ge in the pure crystal": [10.9, 10.9, 10.9]}}}, "agreement": "At 300 K, 1e20 of these defects per cm³ lower the mean conductivity by 38% in r²SCAN, 42% in HSE06 and 40% in PBEsol. So the methods roughly agree on the added resistivity, whose largest value is 1.29 times the smallest. Beside that of the Ge that it replaces, the guest's mean stiffness is 12% lower in r²SCAN, 24% lower in HSE06 and 4% lower in PBEsol. In every method the change of the bonds alone scatters more than that of mass. The lowest resonance is at 1.9 THz in HSE06 and 2.0 THz in PBEsol, but r²SCAN has none in the range that was searched.", "structure": {"host": {"cell_in_Å": {"r²SCAN": {"a": 5.68}, "HSE06": {"a": 5.675}, "PBEsol": {"a": 5.701}}, "sites_in_r²SCAN": [["Ge", "8a", 0.125, 0.125, 0.125]], "origin_choice": 2, "starting_structure": "a measured one from the Crystallography Open Database"}, "the_guest's_place_in_r²SCAN_as_fractions_of_the_cell": [0.125, 0.125, 0.125], "nearby_atoms_in_r²SCAN_in_Å_from_the_guest_with_x_along_a_and_y_in_the_plane_of_a_and_b": [["Cr", 0.0, 0.0, 0.0], ["Ge", 1.42, -1.42, 1.42], ["Ge", 1.42, 1.42, -1.42], ["Ge", -1.42, -1.42, -1.42], ["Ge", -1.42, 1.42, 1.42], ["Ge", -0.01, 2.84, 2.84], ["Ge", -0.01, -2.84, -2.84], ["Ge", -2.84, -2.84, -0.01], ["Ge", -2.84, 0.01, 2.84], ["Ge", 2.84, 2.84, -0.01], ["Ge", 2.84, 0.01, -2.84], ["Ge", 0.01, 2.84, -2.84], ["Ge", -2.84, -0.01, -2.84], ["Ge", -2.84, 2.84, 0.01], ["Ge", 0.01, -2.84, 2.84], ["Ge", 2.84, -2.84, 0.01], ["Ge", 2.84, -0.01, 2.84]]}, "notes": {"on all the methods": ["These values are for this defect alone, spread at random, with no clusters or precipitates. The higher concentrations may be far more than the crystal can dissolve.", "Scattering by the defect's spin, or by its hopping between equivalent distortions, is left out.", "Spin–orbit coupling is left out.", "In r²SCAN, the added resistivity at 1e20 per cm³ changes by 2% without the finest mesh of wavevectors, by relaxation times, and by 3.5% if the second neighbours' own force constants come from the strain alone.", "In the small supercell, one k-point leaves a force of up to 0.13 eV/Å in r²SCAN on the structure that was relaxed with several. So the defect feels its periodic images strongly there, and the other methods' differences from r²SCAN are less sure.", "The pure crystal's band gap closes, or nearly so, at Γ in PBEsol. The supercells' k-points avoid Γ, and have a gap.", "The pure crystal's own force constants and scattering rates were calculated once beforehand, in 178 core-hours, which the runs below leave out."], "on r²SCAN": ["Left free, it lost some of the symmetry of r²SCAN's structure in the small supercell, but gained only 4 meV by that. The single k-point lacks that symmetry too and is the likely cause, so it was relaxed again with the symmetry held, and that is the structure used."], "on HSE06": ["Left free, it lost some of the symmetry of r²SCAN's structure in the small supercell, but gained under 1 meV by that. The single k-point lacks that symmetry too and is the likely cause, so it was relaxed again with the symmetry held, and that is the structure used."], "on PBEsol": ["Its highest filled level lies only 0.24 eV below the lowest empty one of that spin. The force constants are sensitive to that gap, and phonons may also scatter by exciting the electrons, which is left out."]}, "run_times": ["r²SCAN relaxation in VASP, 3 runs (64 to 216 atoms): 841 to 2,991 s each on 32 vCPUs (AMD EPYC, Intel Xeon).", "r²SCAN relaxation in VASP (64 atoms): 124 s on 16 vCPUs (AMD EPYC).", "r²SCAN force constants in VASP (64 atoms): 1,413 s on 16 vCPUs (Intel Xeon).", "the change in the force constants, and the supercell's stability, 4 runs: 2 to 3 s each on 4 vCPUs (AMD EPYC, Intel Xeon).", "r²SCAN force constants in VASP, 2 runs (216 atoms): 3,656 to 4,165 s each on 32 vCPUs (AMD EPYC, Intel Xeon).", "the change in the force constants, matched between the supercells, 3 runs: 1 to 2 s each on 4 vCPUs (Intel Xeon).", "the T-matrix, and the Boltzmann equation in phono3py, 3 runs: 292 to 354 s each on 16 vCPUs (AMD EPYC, Intel Xeon).", "the scattering's phase shifts, for any resonances, 3 runs: 59 to 93 s each on 16 vCPUs (AMD EPYC, Intel Xeon).", "HSE06 relaxation in VASP, 2 runs (64 atoms): 1,354 to 1,663 s each on 16 vCPUs (AMD EPYC).", "HSE06 single point, with the orbitals' phases, in VASP (64 atoms): 472 s on 16 vCPUs (Intel Xeon).", "HSE06 force constants in VASP, 2 runs (64 atoms): 2,144 to 2,213 s each on 16 vCPUs (AMD EPYC, Intel Xeon).", "PBEsol relaxation in VASP (64 atoms): 274 s on 16 vCPUs (Intel Xeon).", "PBEsol force constants in VASP (64 atoms): 520 s on 16 vCPUs (Intel Xeon)."]}